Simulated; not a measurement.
{"formula": "MnS3O9", "space_group": "Cc", "property": "piezoelectric response", "method": {"name": "r²SCAN+U (U = 1.7 eV on Mn), from the Berry phases and stresses of strained cells, the Born charges and the vibrations at Γ, at 0 K, with those charges from Berry phases, and with the electronic permittivity in HSE06, in its magnetic order", "program": "dft", "known_error": "In our tests of r²SCAN on three crystals like wurtzite, d₃₃ was 2 to 20% from the measured one, and a soft crystal's coefficients, or those whose electrons' and atoms' parts largely cancel, can be much further off; none of those tests was on a magnet."}, "notes": ["Perturbation theory here doesn't take r²SCAN with spin, so the electronic permittivity, on which k² and g rest in part, is HSE06's. In our tests HSE06's electronic permittivity was 5% below the measured one in MnO, and 7 to 25% below PBEsol+U's in four oxides.", "The coefficients are the independent ones of one domain, in Voigt's notation, with x along a and y in the plane of a and b. e is for a held strain, and d for a free crystal. Both change sign in the inverted crystal.", "The remaining notes are on the crystal's structure and ground state.", "In our tests on oxides of divalent Mn or Ni, the gap in r²SCAN with a U was mostly too narrow, by up to 1.8 eV.", "r²SCAN+U can choose the wrong magnetic order, or give one to a crystal that really has none."], "caution": "Some of these results are doubtful; see the notes after them.", "structure": {"cell": {"a": 15.583, "b": 7.318, "c": 9.073, "beta": 132.54}, "sites": [["Mn", "4a", 0, 0.2572, 0], ["S", "4a", 0.145, 0.4371, 0.8723], ["S", "4a", 0.2619, -0.0082, 0.8761], ["S", "4a", 0.3827, 0.436, 0.6676], ["O", "4a", 0.0468, 0.4455, 0.2202], ["O", "4a", 0.1232, 0.3341, 0.9813], ["O", "4a", 0.1415, 0.0675, 0.244], ["O", "4a", 0.2423, 0.4129, 0.5359], ["O", "4a", 0.1918, 0.3337, 0.806], ["O", "4a", 0.319, 0.0377, 0.3026], ["O", "4a", 0.4339, 0.3117, 0.8287], ["O", "4a", 0.4083, 0.3704, 0.2207], ["O", "4a", 0.3917, 0.3868, 0.5226]], "relaxed_in": "r²SCAN+U (U = 1.7 eV on Mn)", "starting_structure": "a calculated one from the Alexandria database"}, "values": {"largest_longitudinal_e_C_per_m2": 0.33, "largest_longitudinal_d_pC_per_N": null, "largest_shear_d_pC_per_N": null, "size_of_hydrostatic_d_pC_per_N": null, "largest_longitudinal_g_mV_m_per_N": null, "largest_thickness_coupling_k2_percent": null, "largest_shear_thickness_coupling_k2_percent": null, "largest_clamped_film_e31f_C_per_m2": 0.65, "largest_harvesting_figure_GPa": null, "e_C_per_m2": {"e11": 0.18, "e12": 0.14, "e13": -0.3, "e15": 0.03, "e24": -0.09, "e26": 0.23, "e31": 0.06, "e32": -0.2, "e33": -0.33, "e35": 0.17}, "d_pC_per_N": null, "elastic_constants_GPa": {"C11": 60.4, "C12": 14.1, "C13": 18.9, "C22": 25.6, "C23": 14.0, "C33": 15.5, "C44": 13.5, "C55": 12.2, "C66": 8.9, "C15": 2.2, "C25": 3.8, "C35": 4.3, "C46": -3.6}}, "ground_state": {"method": "r²SCAN+U", "program": "dft", "energy_above_hull_meV_per_atom": 35, "magnetic_order": "antiferromagnetic"}, "notes_on_the_results": {"notes": ["The longitudinal e is largest in size along (x, y, z) = (−0.03, 0.00, 1.00), at −0.33 C/m². Of that, +0.04 comes from the electrons with the atoms held, and −0.37 from the atoms' shifts, to which the vibration at 55 cm⁻¹ (51% Mn, 34% O and 15% S, by kinetic energy) gives −0.22.", "The coupling k² of a plate's longitudinal thickness vibration is too unsure to count as a result, since a strain or a vibration is so soft that a small error in its stiffness would change it by more than a quarter. A shear thickness vibration's k² is too unsure to count as a result, since a small error in the forces would change it by more than a quarter.", "In a film that its substrate holds in the plane, the transverse coefficient e₃₁,f, which is the charge on its faces for a stretch in the plane, is up to 0.65 C/m² in size, with the film's normal along (x, y, z) = (0.69, 0.00, 0.73). With that normal, e₃₁,f is −0.65 C/m² for a stretch along (x, y, z) = (0.73, 0.00, −0.69), against +0.14 for one across that. Of the −0.65, −0.20 comes from the electrons with the atoms held, and −0.45 from the atoms' shifts, to which the vibration at 55 cm⁻¹ (51% Mn, 34% O and 15% S, by kinetic energy) gives −0.54. Its square over the permittivity is too unsure to count as a result, since a small error in the forces would change that by more than a quarter.", "The strain coefficients d are too unsure to count one by one, since together they would change by more than a quarter with C₁₁, C₂₂, … C₆₆ each 1 GPa stiffer and the vibrations stiffer by their likely error. Most of that change comes from the vibrations, the lowest of which is at 41 cm⁻¹. So stiffened, the largest longitudinal d would be 29.7 pC/N, a plate's largest voltage coefficient g would be 448 mV m/N and the largest shear coefficient would be 59.9 pC/N. The hydrostatic coefficient is too unsure to count as a result, since a small error in the forces would change it by more than a quarter.", "Those oversensitive figures came out as follows: the longitudinal k² 14.0%, the shear k² 32.3%, e₃₁,f²/ε 4.7 GPa, the largest longitudinal d 63.2 pC/N, a plate's largest g 752.1 mV m/N, the largest shear coefficient 127.1 pC/N and the hydrostatic coefficient 39.6 pC/N.", "For comparison, the crystal was relaxed again and calculated wholly in PBEsol, with a U of 3.9 eV on Mn. Its volume there is 2.6% larger. Its gap on the k-mesh is then 2.51 eV. That gives a largest longitudinal e of 0.49 C/m² and d of 43.9 pC/N, though a small error in the forces would change that d by more than a quarter. That relaxation, and any run in PBEsol with phonons or Berry phases, count in this record's times, but not in its values.", "The remaining notes are on the crystal's structure and ground state.", "The crystal's relaxation moved far from the starting structure.", "Started from a learned potential's guess instead, DFT relaxes the crystal into another form, with space group Cc and 14.01 Å³ per atom, which is 11 meV per atom lower, and which the energy above the hull doesn't count."]}, "run_times": {"this_property": ["r²SCAN+U finite-difference Γ-point phonons with their ground state (26 atoms, 45 k-points, spin-polarised): 51 min on 16 vCPUs (Intel Xeon).", "r²SCAN+U single point with Berry-phase polarisation, 88 runs (26 atoms, 4×4×4 k-mesh, spin-polarised): 16 s to 1.9 min each on 16 vCPUs, summing to 65 min.", "HSE06 single point (26 atoms, 16 k-points, spin-polarised): 2.6 min on 16 vCPUs (Intel Xeon).", "HSE06 DFPT permittivity and Born charges with their ground state (26 atoms, 16 k-points, further k-points of its own for the field's response, spin-polarised): 12 min on 32 vCPUs (Intel Xeon).", "PBEsol+U single point, 2 runs (26 atoms, spin-polarised): 17 s (30 k-points) and 61 s (96 k-points) on 16 vCPUs (Intel Xeon).", "PBEsol+U relaxation, 2 runs (26 atoms, 30 k-points, spin-polarised): 30 s (2 steps) and 72 s (14 steps) on 16 vCPUs (Intel Xeon).", "PBEsol+U single point with band energies, 2 runs (26 atoms, 96 k-points, spin-polarised): 28 s (bands at 51 k-points) and 40 s (bands at 121 k-points) on 16 vCPUs (AMD EPYC).", "PBEsol+U DFPT Γ-point phonons, permittivity and Born charges with their ground state (26 atoms, 45 k-points, further k-points of its own for the field's response, spin-polarised): 7.4 min on 16 vCPUs (Intel Xeon).", "PBEsol+U single point with Berry-phase polarisation, 9 runs (26 atoms, 4×4×4 k-mesh, spin-polarised): 13 to 39 s each on 16 vCPUs, summing to 4.4 min.", "Together these used 42 vCPU-hours."]}}